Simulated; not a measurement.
{"formula": "Ti6Co2Ni", "space_group": "Fmmm", "property": "electric field gradients and quadrupole couplings", "method": {"name": "r²SCAN", "program": "our DFT code", "known_error": "In our tests on 74 crystals, none a known magnet or with a U, 83 quadrupole couplings lay typically 10% from the measured ones, but small ones can be far off, and in four salts with nearly degenerate d orbitals Fe's Mössbauer splittings were mostly 1.6 to 3 times too large."}, "notes": ["The gradients are for atoms at rest. Vzz is the tensor's principal value of largest size. A coupling is the size of eQVzz/h, for the isotope's tabulated quadrupole moment Q (Stone, IAEA, INDC(NDS)-0833, 2021). A site's number counts its element's sites in the structure's order.", "The gradient at Ni is less sure than the known error says. In our repeats of gradients over 0.3 × 10²¹ V/m² that passed our other checks, our DFT code's and VASP's sizes differed by over a quarter at 17 of 48 sites of Ni and 12 of 44 of Ir, against 4% of all others.", "The gradients are those of the magnetic state, whose order, uneven filling of the orbitals or slight distortion can give a site a gradient or an asymmetry that the structure's symmetry forbids. Where it makes a site's atoms differ, the largest is given. An NQR line leaves out the hyperfine field of that order, which would split it.", "The remaining notes are on the crystal's structure and ground state.", "r²SCAN puts the magnetic metals Cr, Fe and Co too low in energy beside many of their compounds, so one that has been made can seem unstable, most of all where that element is among its competing phases.", "r²SCAN can give a metal moments that are too large, or that the real one lacks, and can choose the wrong order."], "caution": "Some of these results are doubtful; see the notes after them.", "structure": {"cell": {"a": 4.231, "b": 9.684, "c": 12.696}, "sites": [["Ti", "8h", 0, 0.3432, 0], ["Ti", "16m", 0, 0.1558, 0.1678], ["Co", "8i", 0, 0, 0.3345], ["Ni", "4a", 0, 0, 0]], "relaxed_in": "r²SCAN", "starting_structure": "a guess, made by putting other elements into another crystal's structure, and relaxing or resizing it with learned potentials"}, "values": {"sites": {"Ti1": {"Vzz_1e21_V_per_m2": 1.66, "asymmetry": 0.04, "isotope": "49Ti", "quadrupole_coupling_size_MHz": 9.92, "highest_NQR_line_MHz": 2.13}, "Ti2": {"Vzz_1e21_V_per_m2": 1.44, "asymmetry": 0.06, "isotope": "49Ti", "quadrupole_coupling_size_MHz": 8.58, "highest_NQR_line_MHz": 1.84}, "Co": {"Vzz_1e21_V_per_m2": -2.05, "asymmetry": 0.1, "Vzz_axis": "along b", "isotope": "59Co", "quadrupole_coupling_size_MHz": 20.9, "highest_NQR_line_MHz": 4.47}, "Ni": {"Vzz_1e21_V_per_m2": 0.38, "asymmetry": 0.62, "isotope": "61Ni", "quadrupole_coupling_size_MHz": 1.49, "highest_NQR_line_MHz": 0.792}}}, "ground_state": {"method": "r²SCAN", "program": "our DFT code", "energy_above_hull_meV_per_atom": 17, "magnetic_order": "ferromagnetic"}, "notes_on_the_results": {"notes": ["By Löwdin's projections, Co's d orbitals hold 7.85 electrons, and dxy + dx²−y² − (dxz + dyz)/2 − dz² is +0.02, with z along the axis of Vzz. These counts move charge from anions to cations, so they compare only between sites with like neighbours, and to about 0.03 electron. A positive imbalance makes Vzz more positive, but uneven p orbitals, which aren't counted, often outweigh it.", "At Ti1, Ti2 and Ni, a coarser mesh of k-points may change the gradient by up to a quarter, or by 0.04 × 10²¹ V/m² where it is small."]}, "run_times": {"this_property": ["Our DFT code, r²SCAN single point with electric field gradients, 2 runs (9 atoms, spin-polarised): 85 s (1,536 k-points) and 2.7 min (3,600 k-points) on 16 vCPUs (AMD EPYC).", "Our DFT code, r²SCAN single point (9 atoms, 768 k-points, spin-polarised): 55 s on 16 vCPUs (AMD EPYC).", "Together these used 80 vCPU-minutes."]}}